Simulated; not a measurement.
{"material": "amorphous In₅₃Al₂₁Zn₁₆Sn₁₀ oxide", "nominal_atomic_percent": {"Al": 8.5, "In": 21.46, "O": 59.51, "Sn": 4.05, "Zn": 6.48}, "how_its_cells_were_made": "The learned potential PET-MAD-S 1.6 cooled 6 melts of about 100 atoms (starting temperature 3000 to 3600 K) at 65 to 79 K/ps, with its pressure corrected to DFT's, to 45% of their starting temperature, and then to 300 K in a few ps. VASP, in r²SCAN+rVV10 without spin, then relaxed each glass's atoms and volume at 0 K. Springs kept the hot anions from pairing. So fast a quench leaves more disorder than a real glass has, and the composition may really crystallise or unmix.", "cell": "Number 4 of 6. One cell's values scatter about the glass's.", "atoms_in_the_cell": {"Al": 8, "In": 22, "O": 60, "Sn": 4, "Zn": 7}, "structure": {"method": "A learned potential's quench, last relaxed in r²SCAN+rVV10 by our DFT code.", "cubic_cell_side_angstrom": 10.885, "positions_angstrom": {"Al": [[2.21, 10.64, 0.42], [4.4, 9.93, 2.92], [6.49, 4.8, 4.57], [7.2, 0.75, 3.32], [7.83, 5.45, 1.72], [3.58, 10.73, 8.23], [7.73, 7.47, 0.15], [3.23, 2.95, 7.48]], "In": [[10.43, 0.7, 3.26], [9.88, 3.4, 1.98], [10.14, 6.49, 4.1], [3.09, 6.98, 3.36], [5.6, 3.33, 1.81], [9.4, 4.61, 6.94], [5.29, 8.37, 8.72], [0.73, 10.0, 8.16], [1.28, 6.85, 6.52], [4.78, 7.03, 0.75], [10.13, 6.66, 9.36], [4.45, 5.79, 6.35], [9.52, 9.37, 5.2], [6.64, 7.95, 3.64], [3.12, 9.61, 5.39], [6.58, 2.74, 7.06], [2.01, 2.31, 1.97], [0.81, 8.93, 2.48], [0.54, 2.68, 9.8], [2.65, 5.29, 9.5], [8.19, 9.96, 8.89], [6.2, 10.4, 6.15]], "O": [[2.69, 9.08, 3.4], [7.64, 0.06, 10.59], [1.21, 0.34, 1.98], [3.15, 7.22, 5.38], [5.33, 1.43, 6.1], [3.77, 7.23, 9.79], [2.2, 10.67, 6.89], [8.9, 5.92, 0.18], [4.84, 8.04, 2.52], [7.59, 4.11, 5.8], [2.07, 3.47, 8.7], [0.91, 3.81, 0.95], [1.28, 9.1, 0.53], [10.61, 0.32, 5.29], [6.43, 6.01, 10.83], [2.71, 5.73, 7.48], [9.64, 9.9, 7.34], [0.19, 5.24, 5.56], [7.01, 8.94, 7.47], [8.42, 7.63, 4.79], [2.69, 2.82, 5.8], [4.38, 9.48, 7.13], [5.55, 1.77, 0.37], [3.68, 0.43, 3.98], [9.88, 9.57, 3.08], [8.63, 1.47, 2.48], [9.16, 5.08, 2.91], [8.85, 8.28, 9.93], [6.17, 2.17, 3.54], [4.9, 4.18, 5.0], [4.79, 3.93, 7.67], [3.27, 5.9, 1.65], [7.78, 1.01, 7.49], [10.77, 1.02, 8.61], [3.82, 1.56, 8.34], [0.32, 8.09, 5.17], [7.61, 3.71, 1.01], [6.4, 5.06, 2.82], [2.26, 1.55, 10.87], [1.1, 6.31, 10.39], [10.19, 2.85, 6.29], [10.26, 4.44, 8.9], [7.65, 7.27, 1.93], [3.71, 3.07, 2.74], [7.34, 3.77, 8.78], [5.07, 10.4, 9.32], [6.19, 10.5, 2.33], [9.05, 6.53, 7.51], [2.41, 10.14, 9.49], [4.32, 4.23, 10.43], [6.21, 8.54, 10.76], [0.4, 2.67, 3.43], [7.78, 10.75, 4.76], [5.81, 6.45, 7.96], [3.85, 10.3, 1.16], [9.71, 2.49, 0.07], [0.9, 6.8, 2.79], [0.79, 7.91, 8.31], [6.17, 6.47, 5.21], [5.28, 9.36, 4.55]], "Sn": [[9.7, 1.08, 6.89], [5.73, 10.58, 0.31], [4.3, 2.25, 4.54], [5.81, 4.9, 9.26]], "Zn": [[8.74, 4.12, 10.14], [7.98, 1.73, 0.48], [0.89, 3.34, 5.24], [3.98, 2.22, 10.15], [2.0, 8.09, 9.98], [7.47, 7.15, 6.64], [1.31, 5.65, 1.31]]}}, "density": {"method": "The volume that VASP's r²SCAN+rVV10 gave after the learned potential's quench.", "known_error": "It was 4% from the measured density (root mean square) in 45 oxide glasses and dense films.", "g_per_cm3": 5.97}, "thermal_conductivity": {"method": "Calculated by the harmonic theory of Allen and Feldman, in r²SCAN+rVV10 without spin, by our plane-wave PAW DFT code. That relaxed the cell's atoms again at its volume, to 0.003 eV/Å, and found its force constants by perturbation theory, at 500 eV and Γ. They were interpolated to 4×4×4 wavevectors, with the long-ranged forces of the Born charges. A mode's diffusivity sums its couplings to the others by the heat flux, and we gave that sum's delta function a Gaussian's standard deviation of 1.1 meV, which is four spacings of the lower half of the modes. The modes have Bose–Einstein statistics, and the structure is frozen at every temperature. Anharmonicity, the long free paths of sound waves, any electrons' heat and a film's interfaces are left out.", "known_error": "It usually reads low, and it failed its check on films. For about 55 bulk oxide glasses at room temperature, it gave a median 0.8 of the measured value, and 0.65 to 1.1 for eight in ten. About a quarter of those were measured as diffusivities, which we multiplied by our own heat capacities. For 19 oxide and nitride films the median was 0.8 too, but that range was 0.5 to 1.6, and it predicted the changes between one laboratory's films no better than assuming none. In–Zn and In–Ga–Zn oxides read 0.45 to 0.75, and no oxide of Hf or Zr could be checked. Other temperatures are nearly unchecked, and the cold values can be much lower still, as Si₃N₄'s was at 100 K.", "at_300_k_w_per_m_k": 0.758, "along_x_y_and_z_at_300_k_w_per_m_k": [0.69, 0.8, 0.783], "by_temperature_w_per_m_k": {"100 K": 0.411, "150 K": 0.544, "200 K": 0.641, "250 K": 0.709, "300 K": 0.758, "400 K": 0.817, "500 K": 0.85, "600 K": 0.869}}, "dielectric_response": {"method": "Perturbation theory in r²SCAN+rVV10 by our DFT code, on a shifted 2×2×2 mesh, with the ions' part from the harmonic modes at Γ. One soft mode can dominate that part in a cell.", "known_error": "These weren't themselves checked against measurements. In 356 oxide cells both constants were a median 2% above those of a method in VASP, whose static constant erred by about 25% against measured oxides. That one was 1.6 to 1.8 times too high for five of nine films with much La or Zr, and only 0.4 to 0.6 of the four highest measured constants, those of Nb₂O₅, SrTa₂O₆, LaLuO₃ and a bismuth borate.", "electronic_dielectric_constant": 3.98, "static_dielectric_constant": 11.9, "mean_born_charges_e": {"Al": 2.86, "In": 3.18, "O": -2.05, "Sn": 3.83, "Zn": 2.15}}, "run_times": ["r²SCAN+rVV10 relaxation, perturbation theory with a field and Allen–Feldman sums in our DFT code (101 atoms): 643 s on 16 vCPUs (AMD EPYC)."]}